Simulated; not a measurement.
{"material": "amorphous B₀.₇Sr₀.₃O₁.₃₅ on 4H-SiC", "family": "amorphous insulators on GaN and silicon carbide", "design": {"channel": "4H-SiC", "host": "B", "guest": "Sr", "share": 0.3, "nitrogen": 0}, "what": "one cell of amorphous B₀.₇Sr₀.₃O₁.₃₅", "formula": "Sr16B36O70", "method": "Quenched from the melt with the learned potential PET-MAD, which also gave the vibrations, and relaxed with its cell in r²SCAN (our DFT code). The gap with vibrations is from one snapshot, so its difference from the gap at rest is noisy. A gap is at Γ. It passes over one filled level for every 20 anions, and up to as many empty ones that are spread over fewer than ten atoms. The optical permittivity is from r²SCAN in VASP.", "check_against_measurements": {"summary": "Barriers for holes were compared with 18 photoemission values from three groups, mostly of simple oxides on GaN. A change of insulator within one group's values was 0.63 eV off, against 1.03 eV for predicting no change, but among the metal oxides alone it was hardly better than predicting no change. Barriers for electrons failed the same check (1.6 eV off, no better than no change), and oxynitrides, the interface's own dipole and the other properties are unchecked.", "properties": {"barrier for holes": {"bar": "missed, with an error in a change of 0.63 eV, where 0.5 was allowed and predicting no change gives 1.03", "least_change_taken_as_resolved": "0.65 eV"}}, "failed": {"barrier for electrons": "an error in a change of 1.63 eV, against a bar of 0.50 and 1.60 for predicting no change"}}, "known_limit": "Against 12 measured cases on GaN and SiC, ten of this method's conduction edges were within about 0.8 eV, as often high as low. MgO's was about 3 eV too low, and that of an oxide of Al and Ti 1.5 eV too high. So a change in the barrier for electrons between insulators was no better than predicting none.", "caveats": ["By our own rule, a cell is partly crystallised if its cations' strongest Bragg peak is over half a perfect crystal's. Glassy ones have 0.15 to 0.4 of it, and some lie between.", "The hybrid's gaps of these glasses can miss those of real films by about 2 eV either way. Silica's is 9.9 eV against a measured 8.9 (Afanas'ev and Stesmans, 2000), and MgO's barriers on GaN are 2.3 eV for holes and 0.1 for electrons, against a measured 1.2 and 2.8 (Supardan and colleagues, 2019)."], "quench_ps": 14.7, "partly_crystallised": false, "density_g_cm3": 2.564, "optical_permittivity_zz": 2.253, "gap_ev": {"r2scan": 4.506, "hse06": 5.522, "dielectric_dependent_pbe0": 8.096, "dielectric_dependent_pbe0_with_vibrations": 7.481}, "cations": {"B": {"anions_around": 2.889, "median_bond_angstrom": 1.377}, "Sr": {"anions_around": 6.562, "median_bond_angstrom": 2.573}}, "largest_force_left_ev_angstrom": 0.053, "structure_from_learned_potential": {"lattice_angstrom": [[12.416, 0.0, 0.0], [0.0, 12.416, 0.0], [0.0, 0.0, 12.416]], "sites_fractional": [["B", 0.2112, 0.5638, 0.3199], ["B", 0.6191, 0.5766, 0.123], ["O", 0.1071, 0.3461, 0.5714], ["B", 0.6888, 0.3401, 0.3882], ["O", 0.669, 0.1144, 0.7716], ["O", 0.9629, 0.1383, 0.7484], ["O", 0.7897, 0.9035, 0.1718], ["B", 0.3255, 0.8599, 0.9549], ["Sr", 0.2291, 0.7998, 0.4496], ["O", 0.9143, 0.116, 0.4797], ["B", 0.6978, 0.9313, 0.4904], ["O", 0.3796, 0.1516, 0.8924], ["B", 0.2751, 0.0803, 0.1461], ["O", 0.7737, 0.2778, 0.7905], ["O", 0.7513, 0.6609, 0.311], ["O", 0.6169, 0.7922, 0.3271], ["B", 0.5704, 0.4182, 0.2559], ["Sr", 0.5502, 0.7381, 0.5597], ["O", 0.0967, 0.6757, 0.0658], ["B", 0.4445, 0.238, 0.8823], ["O", 0.7121, 0.2217, 0.6201], ["O", 0.9555, 0.2976, 0.2749], ["O", 0.8523, 0.4068, 0.9844], ["O", 0.9065, 0.4429, 0.5041], ["Sr", 0.4745, 0.2053, 0.125], ["Sr", 0.0757, 0.5639, 0.5298], ["O", 0.0594, 0.776, 0.5425], ["O", 0.9426, 0.4976, 0.8415], ["B", 0.6792, 0.6326, 0.7345], ["O", 0.6088, 0.575, 0.6688], ["O", 0.7355, 0.1008, 0.9513], ["B", 0.6596, 0.068, 0.8773], ["B", 0.3535, 0.8837, 0.6489], ["Sr", 0.4323, 0.3392, 0.4605], ["O", 0.4494, 0.2772, 0.7711], ["B", 0.3662, 0.5995, 0.4176], ["O", 0.2579, 0.902, 0.6223], ["O", 0.3711, 0.0353, 0.186], ["B", 0.3381, 0.596, 0.6019], ["B", 0.176, 0.3047, 0.5106], ["O", 0.1631, 0.6636, 0.3141], ["O", 0.7803, 0.9865, 0.4444], ["O", 0.0684, 0.9675, 0.7681], ["B", 0.8858, 0.5023, 0.4196], ["O", 0.7049, 0.8737, 0.5831], ["B", 0.0329, 0.6386, 0.9901], ["O", 0.3254, 0.5582, 0.3228], ["B", 0.9099, 0.4881, 0.9485], ["O", 0.6512, 0.7569, 0.9501], ["O", 0.8951, 0.6164, 0.4235], ["O", 0.038, 0.5955, 0.7056], ["O", 0.2715, 0.1868, 0.1346], ["Sr", 0.6674, 0.4008, 0.9145], ["B", 0.966, 0.8299, 0.5497], ["O", 0.6516, 0.5738, 0.0186], ["B", 0.66, 0.7085, 0.2719], ["O", 0.691, 0.5994, 0.84], ["O", 0.5272, 0.1756, 0.5712], ["O", 0.0557, 0.1006, 0.2127], ["B", 0.6653, 0.6555, 0.9369], ["B", 0.7961, 0.6678, 0.4129], ["B", 0.3837, 0.9498, 0.2581], ["O", 0.0353, 0.0802, 0.0187], ["B", 0.5077, 0.5232, 0.6941], ["O", 0.2497, 0.6565, 0.6079], ["B", 0.8831, 0.8655, 0.1838], ["B", 0.7157, 0.1233, 0.0652], ["O", 0.3525, 0.5293, 0.5078], ["O", 0.884, 0.7886, 0.6112], ["Sr", 0.0135, 0.5554, 0.2048], ["O", 0.3026, 0.8968, 0.3006], ["O", 0.9775, 0.8328, 0.2016], ["O", 0.2707, 0.8868, 0.8731], ["O", 0.4072, 0.6972, 0.4339], ["O", 0.1933, 0.0134, 0.1077], ["O", 0.9464, 0.5703, 0.0184], ["O", 0.1497, 0.4742, 0.3283], ["O", 0.2447, 0.2642, 0.4472], ["O", 0.9581, 0.9316, 0.5038], ["O", 0.5124, 0.2824, 0.9534], ["Sr", 0.1327, 0.7745, 0.7339], ["B", 0.0832, 0.0689, 0.1141], ["O", 0.7276, 0.72, 0.693], ["Sr", 0.1959, 0.0899, 0.9083], ["Sr", 0.5906, 0.8964, 0.0619], ["Sr", 0.9124, 0.2719, 0.599], ["O", 0.7937, 0.1843, 0.1087], ["O", 0.1182, 0.2831, 0.9254], ["Sr", 0.4827, 0.068, 0.7318], ["Sr", 0.1459, 0.2805, 0.2567], ["O", 0.4523, 0.8754, 0.6693], ["O", 0.5032, 0.4667, 0.8016], ["O", 0.6277, 0.2924, 0.4648], ["O", 0.5839, 0.4813, 0.1643], ["O", 0.869, 0.4632, 0.3161], ["O", 0.6486, 0.4297, 0.3369], ["O", 0.6257, 0.0867, 0.1127], ["O", 0.117, 0.3991, 0.0916], ["O", 0.7436, 0.7112, 0.4965], ["B", 0.5664, 0.8879, 0.3456], ["B", 0.7733, 0.7738, 0.5998], ["O", 0.0469, 0.6568, 0.8811], ["O", 0.4939, 0.9283, 0.2749], ["Sr", 0.9043, 0.2173, 0.9449], ["O", 0.7852, 0.2952, 0.3591], ["B", 0.478, 0.3771, 0.7403], ["O", 0.5783, 0.0014, 0.8918], ["B", 0.7195, 0.2064, 0.7334], ["B", 0.0106, 0.0489, 0.7533], ["B", 0.8734, 0.3503, 0.3128], ["B", 0.1214, 0.3432, 0.0069], ["O", 0.4885, 0.4153, 0.6362], ["O", 0.3735, 0.8369, 0.0408], ["O", 0.4928, 0.3451, 0.2653], ["O", 0.6145, 0.6733, 0.1787], ["O", 0.4212, 0.5994, 0.6752], ["B", 0.0066, 0.5808, 0.8047], ["Sr", 0.1762, 0.8145, 0.1665], ["O", 0.5952, 0.9382, 0.44], ["B", 0.8864, 0.0137, 0.4841], ["B", 0.6208, 0.222, 0.5549], ["Sr", 0.8697, 0.1147, 0.2698]]}, "structure_after_r2scan": {"lattice_angstrom": [[12.442, -0.038, 0.153], [-0.038, 12.117, -0.096], [0.153, -0.096, 12.509]], "sites_fractional": [["B", 0.2174, 0.5426, 0.3296], ["B", 0.6234, 0.5857, 0.1216], ["O", 0.1069, 0.3526, 0.5924], ["B", 0.685, 0.3395, 0.3781], ["O", 0.6511, 0.1239, 0.7639], ["O", 0.9496, 0.1414, 0.755], ["O", 0.8377, 0.8931, 0.2324], ["B", 0.3147, 0.8469, 0.9374], ["Sr", 0.229, 0.8012, 0.4485], ["O", 0.9407, 0.1386, 0.4906], ["B", 0.7142, 0.9506, 0.4783], ["O", 0.3665, 0.1686, 0.899], ["B", 0.2761, 0.0618, 0.1488], ["O", 0.7659, 0.2848, 0.7807], ["O", 0.7535, 0.6604, 0.3128], ["O", 0.6153, 0.7905, 0.3426], ["B", 0.573, 0.4212, 0.2492], ["Sr", 0.5527, 0.7382, 0.5471], ["O", 0.123, 0.6573, 0.0556], ["B", 0.4366, 0.2526, 0.882], ["O", 0.7029, 0.2288, 0.6127], ["O", 0.9458, 0.2831, 0.2512], ["O", 0.8459, 0.4016, 0.9863], ["O", 0.9103, 0.4386, 0.4953], ["Sr", 0.462, 0.2124, 0.1157], ["Sr", 0.0728, 0.5626, 0.5334], ["O", 0.0576, 0.7755, 0.5389], ["O", 0.9307, 0.496, 0.8416], ["B", 0.6773, 0.6502, 0.7315], ["O", 0.6104, 0.5865, 0.6668], ["O", 0.7162, 0.1083, 0.9411], ["B", 0.64, 0.0775, 0.8681], ["B", 0.347, 0.8876, 0.6396], ["Sr", 0.4257, 0.3401, 0.4545], ["O", 0.4417, 0.2856, 0.7697], ["B", 0.3596, 0.583, 0.4313], ["O", 0.2518, 0.9111, 0.6204], ["O", 0.3783, 0.0122, 0.1647], ["B", 0.3323, 0.6031, 0.6139], ["B", 0.1727, 0.3057, 0.5295], ["O", 0.1866, 0.6499, 0.314], ["O", 0.804, 0.0097, 0.454], ["O", 0.0705, 0.9792, 0.7733], ["B", 0.8916, 0.4964, 0.4105], ["O", 0.7007, 0.8814, 0.5615], ["B", 0.0542, 0.6192, 0.986], ["O", 0.3297, 0.522, 0.3415], ["B", 0.9123, 0.4785, 0.9506], ["O", 0.6567, 0.7763, 0.9549], ["O", 0.9021, 0.6139, 0.4137], ["O", 0.0103, 0.6051, 0.7029], ["O", 0.2693, 0.1703, 0.1613], ["Sr", 0.6663, 0.4126, 0.9061], ["B", 0.9713, 0.842, 0.5444], ["O", 0.6537, 0.5876, 0.0159], ["B", 0.6633, 0.7108, 0.2787], ["O", 0.6868, 0.6177, 0.8367], ["O", 0.5184, 0.1815, 0.5656], ["O", 0.0533, 0.0681, 0.2254], ["B", 0.6669, 0.6723, 0.9365], ["B", 0.8026, 0.6655, 0.4112], ["B", 0.3962, 0.944, 0.2524], ["O", 0.034, 0.0726, 0.0317], ["B", 0.5086, 0.5333, 0.6917], ["O", 0.2464, 0.6676, 0.6239], ["B", 0.9212, 0.8359, 0.2261], ["B", 0.7017, 0.1166, 0.0572], ["O", 0.3333, 0.525, 0.5262], ["O", 0.8817, 0.814, 0.6045], ["Sr", 0.0253, 0.5591, 0.2098], ["O", 0.3163, 0.8952, 0.3042], ["O", 0.0049, 0.7769, 0.221], ["O", 0.2652, 0.8878, 0.8608], ["O", 0.4014, 0.6839, 0.4372], ["O", 0.194, 0.9972, 0.107], ["O", 0.9709, 0.5472, 0.0201], ["O", 0.143, 0.4622, 0.3432], ["O", 0.2387, 0.2601, 0.4645], ["O", 0.9802, 0.9468, 0.5014], ["O", 0.5081, 0.2968, 0.9485], ["Sr", 0.1196, 0.7802, 0.7326], ["B", 0.0812, 0.0506, 0.1236], ["O", 0.7253, 0.74, 0.6894], ["Sr", 0.1894, 0.0887, 0.9145], ["Sr", 0.5497, 0.9044, 0.044], ["Sr", 0.9071, 0.2881, 0.6163], ["O", 0.7873, 0.1598, 0.1051], ["O", 0.1044, 0.2832, 0.9431], ["Sr", 0.4654, 0.0779, 0.7236], ["Sr", 0.1325, 0.2594, 0.2789], ["O", 0.4469, 0.8798, 0.651], ["O", 0.5016, 0.4774, 0.7975], ["O", 0.6229, 0.2958, 0.4572], ["O", 0.588, 0.4866, 0.1589], ["O", 0.8742, 0.4556, 0.3086], ["O", 0.6498, 0.4333, 0.3289], ["O", 0.6084, 0.0843, 0.1031], ["O", 0.1325, 0.388, 0.1157], ["O", 0.7532, 0.7068, 0.4991], ["B", 0.5812, 0.8989, 0.3396], ["B", 0.7736, 0.786, 0.5922], ["O", 0.0562, 0.644, 0.8782], ["O", 0.5061, 0.9305, 0.2691], ["Sr", 0.8982, 0.2089, 0.9531], ["O", 0.7777, 0.2885, 0.3441], ["B", 0.4759, 0.3857, 0.7363], ["O", 0.5558, 0.0117, 0.8819], ["B", 0.7075, 0.2142, 0.725], ["B", 0.0058, 0.0559, 0.7572], ["B", 0.8689, 0.3403, 0.2973], ["B", 0.1206, 0.3374, 0.0284], ["O", 0.4906, 0.4219, 0.6328], ["O", 0.3609, 0.8125, 0.0186], ["O", 0.4953, 0.3459, 0.2587], ["O", 0.6205, 0.6818, 0.1831], ["O", 0.4232, 0.6113, 0.6741], ["B", 0.9967, 0.5798, 0.8036], ["Sr", 0.2034, 0.7913, 0.1645], ["O", 0.6259, 0.9702, 0.4109], ["B", 0.911, 0.0344, 0.4895], ["B", 0.6134, 0.2275, 0.548], ["Sr", 0.8604, 0.098, 0.2666]]}, "run_times": ["r²SCAN and HSE06 on the channel's crystal in our DFT code (8 atoms): 8 s on 16 vCPUs (Intel Xeon).", "melt, quench and vibrations of the glass with PET-MAD, 6 runs (122 atoms): 3,415 to 3,608 s each on 4 vCPUs (AMD EPYC).", "r²SCAN relaxation of the glass in our DFT code, 6 runs (122 atoms): 306 to 1,105 s each on 16 vCPUs (AMD EPYC, Intel Xeon).", "levels of the glass in our DFT code, once with HSE06 and twice with dielectric-dependent PBE0, 6 runs (122 atoms): 267 to 363 s each on 16 vCPUs (AMD EPYC).", "melt and quench of the insulator on the channel with PET-MAD, 10 runs (295 atoms): 872 to 2,196 s each on 16 vCPUs (AMD EPYC, Intel Xeon).", "r²SCAN relaxation of the stack in our DFT code, 10 runs (391 atoms): 268 to 475 s each on 16 vCPUs (AMD EPYC, Intel Xeon)."]}